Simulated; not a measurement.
{"film": "amorphous SnO₂", "gas": "H₂", "bond": "Sn–O", "reaction": "Sn–O + H₂ → Sn–H + H–O", "method": "Plane-wave PAW DFT in VASP 6.6.1, at Γ, in fixed periodic cells with one molecule and no spin. The learned potential PET-MAD, with D3(BJ), proposed paths from each bond's roomiest sides, chose the bonds that DFT repeats, and chose the optimiser's steps. r²SCAN+rVV10 converged every minimum and saddle on its own forces at 400 eV, and relaxed down both sides of each saddle. Vibrations, and the energies that an outcome or a doubt quotes, are also at those settings. The other energies are single points at those structures, at 600 eV and with harder PAW datasets for most non-metals, in r²SCAN+rVV10, r²SCAN, rev-vdW-DF2 and PBE0-D3(BJ), of which the last three may prefer other structures. The top and the products were also tried as a triplet and with opposed spins, in r²SCAN+rVV10.", "cells": "The film is modelled by 6 periodic cells, with no surface, which were chosen from 8 for a low energy and a wide gap. First the learned potential PET-MAD-S 1.6 quenched them from the melt at a median of about 60 K/ps, with springs to keep hot anions from pairing. r²SCAN, in an earlier build of our DFT code, then aged each by keeping whichever of over 100 local disturbances lowered it, and r²SCAN+rVV10 relaxed it to zero stress. This record uses 3 of them, with their atoms relaxed again in VASP.", "atoms_in_a_cell": {"O": 70, "Sn": 35}, "check_against_measurements": "These reactions missed our check against the literature, which is thin, and covers only H₂O and H₂ at Si–O, Ge–O, Si–Si and Si–N. With zero-point energies, r²SCAN+rVV10's lowest energies of reaction were 0.5 to 1.6 eV under four measured enthalpies, in silica, a sodium silicate and amorphous silicon, with one sign right. That mean error of 1.1 eV, or 530% of their size, misses both our first mark of 35% and the looser 0.3 eV that replaced it. Looking afterwards, we found each measured value between our lowest and typical ones, so these quickly made cells' most strained bonds are probably weaker than those that such measurements see. Only two of three measured orders were right, as H₂ came out harder to free from silicon than from its nitride. Two barriers met their mark of 25% on average, which says little: H₂'s release from silicon was 36% too high, and SiO₂'s typical barrier for H₂O matched a value that a model only extrapolates from the growth of cracks.", "known_errors": "In 14 such reactions of small molecules, all four functionals put the top too low against CCSD(T), by 0.16 to 0.23 eV on average (12 to 18%). So their agreement doesn't bound the error, and a rate may be 10³ to 10⁴ times too high at 25 °C, though tunnelling would raise the true one. Their energies of reaction were 0.03 to 0.05 eV off (4 to 8%). At 26 bonds in films, none of them a sulphide or selenide, our second DFT code agreed in r²SCAN+rVV10 to about 0.01 eV (1 to 2%). So did a 2×2×2 mesh, but for In₂O₃ and silicon's Si–Si, where it was 0.05 to 0.08 eV higher (3 to 13%). The search can miss the molecule's lowest pose near a bond, which leaves a barrier too low. The rest is by the learned potential. In a cell twice as wide, tops moved by 0.05 eV on average (3%) and products by 0.08 eV (13%), mostly down. The choice of random bonds leaves a typical value unsure by about 0.2 eV (11% of a top, and 27% of an energy of reaction), and a lowest value depends on these cells' few most strained bonds. The search is less sure in a film with a metal. In three of six such cases, twice the effort found a top or products 0.3 to 0.4 eV lower (about half the lowest values' mean size). It moved medians by up to 0.4 eV (45% of their mean size) for H₂O, and by up to 1.9 eV (160%) for HBr in Al₂O₃, so a large molecule's typical values in a dense film mean little.", "definitions": "The molecule H–Y splits across one of the film's bonds M–X, to give M–Y and X–H. Here M is Sn, X is O, and Y is the molecule's other H. At a metal, Y usually ends among several cations, of which M is only one and needn't be the nearest, so a film's different bonds can give much the same products. H₂ might instead reduce the cations, with both H on O, which wasn't searched, and may end far lower. Energies over the free gas include the strain of making room in a cell of fixed volume, which a surface would spare, and which can outweigh the bonds' own energies in a dense film or for a large molecule. The molecule reacts alone, inside the film. A second molecule, a surface, a charge or a radical can lower the barrier greatly. Other reactions, as where H goes to an atom that isn't bonded to M, weren't searched, and may be easier or end lower. These products too may lie lower once they have moved further apart. The top is the path's highest saddle, and the barrier counts from the lowest minimum found before it, which is usually the intact molecule near the bond or bound to M. Its way through the film to that minimum isn't included, and may be the slower step. The potential also proposed other forms of the molecule and of the products near the path's two ends, and the ways between those and the path weren't followed. The energy of reaction is that of the products' lowest form found. Where the film relaxed lower once the gas was taken away, energies count from that. Rates are for one bond, by harmonic transition-state theory, with no tunnelling or back reaction. Only the molecule, M, X and X's own H vibrate, none more softly than 60 cm⁻¹. A prefactor goes with the barrier as given, and so holds the zero-point term. The rate at 1 bar is the rate once there times the chance that a molecule is there, in equilibrium with an ideal gas, and free energies have each gas at 1 bar. The film needn't last at these temperatures.", "search": "The cells have 619 such bonds. The potential searched 24 at random, and 24 more whose tops or products were their cell's lowest in a quicker look at the rest. At the random ones it found a saddle at 9, products that didn't last at 9, no path at 4 and the molecule splitting at another bond first at 2. Those counts aren't DFT's. At each bond with a barrier the potential then tried eight more poses of the intact molecule, and any in which the film had moved far or settled was passed over. DFT relaxed the lowest if it looked likely to add at least 0.08 eV and a tenth to the barrier, beyond any lasting change of the film at the path's start. ", "summary_eV": {"the lowest top over the free gas": {"r²SCAN+rVV10": 0.49, "r²SCAN": 0.6, "rev-vdW-DF2": 0.8, "PBE0-D3(BJ)": 0.32, "note": "M and X stay bonded."}, "the barrier at the bond with the lowest top": {"r²SCAN+rVV10": 0.28, "r²SCAN": 0.27, "rev-vdW-DF2": 0.33, "PBE0-D3(BJ)": 0.25, "note": "M and X stay bonded."}, "the lowest energy of reaction": {"r²SCAN+rVV10": -0.75, "r²SCAN": -0.61, "rev-vdW-DF2": -0.67, "PBE0-D3(BJ)": -0.85, "note": "H₂ might instead reduce the cations, with both H on O, which wasn't searched, and may end far lower. M and X stay bonded."}, "a typical top over the free gas": {"r²SCAN+rVV10": 2.1, "r²SCAN": 2.24, "rev-vdW-DF2": 2.08, "PBE0-D3(BJ)": 2.13, "note": "It's over 1 bond. The potential found a path of this reaction's own at only 9 of 24 random bonds. M and X stay bonded."}, "a typical barrier": {"note": "None is given at a metal, where it would mostly measure dragging a bound molecule from another cation to a crowded bond."}, "a typical energy of reaction": {"r²SCAN+rVV10": 1.07, "r²SCAN": 1.21, "rev-vdW-DF2": 1.04, "PBE0-D3(BJ)": 1.05, "note": "It's over 1 bond. The potential found a path of this reaction's own at only 9 of 24 random bonds. M and X stay bonded."}}, "methods_agree_on": {"the sign of the lowest energy of reaction": true, "the sign of a typical energy of reaction": true, "the order of the bonds' tops": false, "the order of their energies of reaction": true}, "bonds": [{"cell": 1, "atoms_M_and_X": [93, 17], "chosen_for": "being typical", "no_result": "r²SCAN+rVV10 gave no result here. The products fell back."}, {"cell": 1, "atoms_M_and_X": [95, 56], "chosen_for": "being typical", "no_result": "r²SCAN+rVV10 gave no result here. The products fell back."}, {"cell": 1, "atoms_M_and_X": [102, 34], "chosen_for": "a low top", "outcome": "The path has one saddle. On the way H rests on another atom than X. The barrier counts from another minimum of the molecule's, which lies 0.18 eV under the path's start. That minimum was found close by in another search, which may not be among these runs. M and X stay bonded in the products.", "over_the_free_gas_and_the_bare_film_eV": {"before the top": {"r²SCAN+rVV10": 0.21, "r²SCAN": 0.33, "rev-vdW-DF2": 0.47, "PBE0-D3(BJ)": 0.06}, "top": {"r²SCAN+rVV10": 0.49, "r²SCAN": 0.6, "rev-vdW-DF2": 0.8, "PBE0-D3(BJ)": 0.32}, "products": {"r²SCAN+rVV10": -0.57, "r²SCAN": -0.45, "rev-vdW-DF2": -0.26, "PBE0-D3(BJ)": -0.83}}, "barrier_eV": {"r²SCAN+rVV10": 0.28, "r²SCAN": 0.27, "rev-vdW-DF2": 0.33, "PBE0-D3(BJ)": 0.25}, "r²SCAN+rVV10": {"zero-point_energies_to_add_eV": {"before the top": 0.16, "top": 0.14, "products": 0.16}, "top's_imaginary_wavenumber_with_the_rest_of_the_film_held_per_cm": 380, "bare_film": {"M's_neighbours_Å": "O 1.93, O 2.04, O 2.05, O 2.08, O 2.08", "X's_neighbours_Å": "Sn 2.05, Sn 2.05, Sn 2.11", "angles_at_X_from_M_degrees": [102, 131], "distances_Å": {"M–X": 2.05}, "Bader_charges": {"M": 2.5, "X": -1.26}, "gap_at_Γ_eV": {"r²SCAN+rVV10": 1.26, "PBE0-D3(BJ)": 3.08}}, "before the top": {"distances_Å": {"M–X": 2.02, "M–Y": 2.53, "Y–H": 0.76, "X–H": 4.23}, "Bader_charges": {"M": 2.51, "X": -1.26, "Y": -0.06, "H": 0.06}, "Y's_neighbours_Å": "H 0.76", "other_bonds_changed": {"made": {"O–Sn": 1}}, "gap_at_Γ_eV": {"r²SCAN+rVV10": 1.39, "PBE0-D3(BJ)": 3.21}}, "top": {"distances_Å": {"M–X": 2.09, "M–Y": 1.98, "Y–H": 0.86, "X–H": 2.13}, "Bader_charges": {"M": 2.48, "X": -1.27, "Y": -0.24, "H": 0.29}, "other_bonds_changed": {"made": {"O–Sn": 2}}, "gap_at_Γ_eV": {"r²SCAN+rVV10": 1.5, "PBE0-D3(BJ)": 3.32}}, "products": {"distances_Å": {"M–X": 2.09, "M–Y": 1.74, "Y–H": 3.0, "X–H": 1.09}, "Bader_charges": {"M": 2.35, "X": -1.31, "Y": -0.32, "H": 0.64}, "Y's_neighbours_Å": "Sn 1.74", "other_bonds_changed": {"made": {"O–Sn": 2}}, "gap_at_Γ_eV": {"r²SCAN+rVV10": 1.5, "PBE0-D3(BJ)": 3.12}}, "atoms_about_M_at_the_top_Å": "Sn(M) 0.00 0.00 0.00; H(Y) 1.65 -0.45 -0.99; O 0.99 1.73 0.09; O 0.16 -1.95 0.59; O(X) -0.77 -0.71 -1.81; O -1.56 1.32 -0.49; O -0.63 0.54 1.94; H(H) 1.30 -1.09 -1.44; O -2.50 -0.98 0.34; Sn -2.76 -0.13 -1.47; O 1.16 0.99 -3.02; O 1.14 -2.33 -2.27; Sn -0.36 0.00 -3.75; O -2.09 -2.95 -1.36; O 3.78 -1.05 -1.04; O -2.32 0.27 -3.42; Sn -0.60 -3.26 -2.87; Sn 2.97 -2.84 -1.72; O -0.85 -1.92 -4.41", "rates": {"25 °C": {"log10_prefactor_per_s": 12.9, "log10_rate_once_there_per_s": 8.1, "log10_rate_at_1_bar_per_s": -3.2, "its_range_over_the_methods": [-8.4, -0.2], "free_energy_of_reaction_eV": -0.11}, "400 °C": {"log10_prefactor_per_s": 12.7, "log10_rate_once_there_per_s": 10.6, "log10_rate_at_1_bar_per_s": 2.2, "its_range_over_the_methods": [-0.1, 3.5], "free_energy_of_reaction_eV": 0.37}, "900 °C": {"log10_prefactor_per_s": 12.5, "log10_rate_once_there_per_s": 11.3, "log10_rate_at_1_bar_per_s": 4.0, "its_range_over_the_methods": [2.7, 4.8], "free_energy_of_reaction_eV": 1.02}}}}, {"cell": 2, "atoms_M_and_X": [95, 14], "chosen_for": "being typical", "no_result": "r²SCAN+rVV10 gave no result here. The products fell back."}, {"cell": 3, "atoms_M_and_X": [74, 27], "chosen_for": "a low top and low products", "outcome": "The path has one saddle. M and X stay bonded in the products.", "over_the_free_gas_and_the_bare_film_eV": {"before the top": {"r²SCAN+rVV10": 0.36, "r²SCAN": 0.48, "rev-vdW-DF2": 0.5, "PBE0-D3(BJ)": 0.28}, "top": {"r²SCAN+rVV10": 0.57, "r²SCAN": 0.71, "rev-vdW-DF2": 0.66, "PBE0-D3(BJ)": 0.53}, "products": {"r²SCAN+rVV10": -0.75, "r²SCAN": -0.61, "rev-vdW-DF2": -0.67, "PBE0-D3(BJ)": -0.85}}, "barrier_eV": {"r²SCAN+rVV10": 0.22, "r²SCAN": 0.22, "rev-vdW-DF2": 0.16, "PBE0-D3(BJ)": 0.26}, "r²SCAN+rVV10": {"zero-point_energies_to_add_eV": {"before the top": 0.17, "top": 0.08, "products": 0.21}, "top's_imaginary_wavenumber_with_the_rest_of_the_film_held_per_cm": 945, "bare_film": {"M's_neighbours_Å": "O 1.93, O 1.99, O 2.01, O 2.02, O 2.10", "X's_neighbours_Å": "Sn 1.93, Sn 2.00", "angles_at_X_from_M_degrees": [128], "distances_Å": {"M–X": 1.93}, "Bader_charges": {"M": 2.5, "X": -1.23}, "gap_at_Γ_eV": {"r²SCAN+rVV10": 1.21, "PBE0-D3(BJ)": 3.02}}, "before the top": {"distances_Å": {"M–X": 1.93, "M–Y": 2.17, "Y–H": 0.76, "X–H": 2.38}, "Bader_charges": {"M": 2.52, "X": -1.24, "Y": -0.12, "H": 0.13}, "Y's_neighbours_Å": "H 0.76, Sn 2.17", "gap_at_Γ_eV": {"r²SCAN+rVV10": 1.32, "PBE0-D3(BJ)": 3.13}}, "top": {"distances_Å": {"M–X": 2.0, "M–Y": 2.12, "Y–H": 0.92, "X–H": 1.35}, "Bader_charges": {"M": 2.51, "X": -1.19, "Y": -0.28, "H": 0.32}, "gap_at_Γ_eV": {"r²SCAN+rVV10": 1.37, "PBE0-D3(BJ)": 2.84}}, "products": {"distances_Å": {"M–X": 2.1, "M–Y": 1.75, "Y–H": 2.74, "X–H": 0.98}, "Bader_charges": {"M": 2.35, "X": -1.31, "Y": -0.29, "H": 0.66}, "Y's_neighbours_Å": "Sn 1.75", "gap_at_Γ_eV": {"r²SCAN+rVV10": 1.4, "PBE0-D3(BJ)": 2.88}}, "atoms_about_M_at_the_top_Å": "Sn(M) 0.00 0.00 0.00; O -1.70 -0.39 0.94; O(X) 0.58 -1.70 -0.87; O 1.60 1.00 -0.70; O 1.17 -0.05 1.64; H(H) -0.22 -1.08 -1.77; O -0.93 1.85 -0.31; H(Y) -0.71 -0.33 -1.97; Sn 1.47 1.50 -2.72; O -0.96 -3.40 0.80; Sn 0.85 -3.58 -0.24; O -0.42 1.76 -3.35; O 2.26 -2.92 1.07; O 1.93 -0.39 -3.35; O -2.25 -0.70 -3.48; O -0.58 -4.17 -1.66; O 1.91 -4.04 -1.98", "rates": {"25 °C": {"log10_prefactor_per_s": 14.2, "log10_rate_once_there_per_s": 10.5, "log10_rate_at_1_bar_per_s": -3.4, "its_range_over_the_methods": [-5.6, -2.7], "free_energy_of_reaction_eV": -0.24}, "400 °C": {"log10_prefactor_per_s": 13.4, "log10_rate_once_there_per_s": 11.8, "log10_rate_at_1_bar_per_s": 2.3, "its_range_over_the_methods": [1.3, 2.6], "free_energy_of_reaction_eV": 0.24}, "900 °C": {"log10_prefactor_per_s": 13.2, "log10_rate_once_there_per_s": 12.2, "log10_rate_at_1_bar_per_s": 4.2, "its_range_over_the_methods": [3.7, 4.4], "free_energy_of_reaction_eV": 0.88}}}}, {"cell": 3, "atoms_M_and_X": [80, 46], "chosen_for": "being typical", "no_result": "r²SCAN+rVV10 gave no result here. The search hadn't ended after 178 DFT calculations."}, {"cell": 3, "atoms_M_and_X": [93, 36], "chosen_for": "being typical", "outcome": "The path has one saddle. M and X stay bonded in the products.", "over_the_free_gas_and_the_bare_film_eV": {"before the top": {"r²SCAN+rVV10": 0.36, "r²SCAN": 0.48, "rev-vdW-DF2": 0.5, "PBE0-D3(BJ)": 0.27}, "top": {"r²SCAN+rVV10": 2.1, "r²SCAN": 2.24, "rev-vdW-DF2": 2.08, "PBE0-D3(BJ)": 2.13}, "products": {"r²SCAN+rVV10": 1.07, "r²SCAN": 1.21, "rev-vdW-DF2": 1.04, "PBE0-D3(BJ)": 1.05}}, "barrier_eV": {"r²SCAN+rVV10": 1.74, "r²SCAN": 1.76, "rev-vdW-DF2": 1.57, "PBE0-D3(BJ)": 1.86}, "r²SCAN+rVV10": {"zero-point_energies_to_add_eV": {"before the top": 0.17, "top": 0.1, "products": 0.23}, "top's_imaginary_wavenumber_with_the_rest_of_the_film_held_per_cm": 1118, "bare_film": {"M's_neighbours_Å": "O 1.96, O 1.98, O 2.03, O 2.03, O 2.08, O 2.53", "X's_neighbours_Å": "Sn 1.99, Sn 2.03, Sn 2.12", "angles_at_X_from_M_degrees": [107, 127], "distances_Å": {"M–X": 2.03}, "Bader_charges": {"M": 2.52, "X": -1.28}, "gap_at_Γ_eV": {"r²SCAN+rVV10": 1.21, "PBE0-D3(BJ)": 3.02}}, "before the top": {"distances_Å": {"M–X": 2.04, "M–Y": 2.93, "Y–H": 0.76, "X–H": 2.62}, "Bader_charges": {"M": 2.52, "X": -1.28, "Y": 0.12, "H": -0.11}, "Y's_neighbours_Å": "H 0.76", "gap_at_Γ_eV": {"r²SCAN+rVV10": 1.32, "PBE0-D3(BJ)": 3.13}}, "top": {"distances_Å": {"M–X": 2.26, "M–Y": 2.03, "Y–H": 1.1, "X–H": 1.15}, "Bader_charges": {"M": 2.48, "X": -1.25, "Y": -0.36, "H": 0.42}, "gap_at_Γ_eV": {"r²SCAN+rVV10": 1.41, "PBE0-D3(BJ)": 3.03}}, "products": {"distances_Å": {"M–X": 2.33, "M–Y": 1.79, "Y–H": 2.45, "X–H": 0.98}, "Bader_charges": {"M": 2.35, "X": -1.29, "Y": -0.32, "H": 0.62}, "Y's_neighbours_Å": "Sn 1.79", "other_bonds_changed": {"made": {"O–Sn": 1}}, "gap_at_Γ_eV": {"r²SCAN+rVV10": 1.42, "PBE0-D3(BJ)": 2.9}}, "atoms_about_M_at_the_top_Å": "Sn(M) 0.00 0.00 0.00; O -1.29 -1.17 0.90; O -1.36 -0.02 -1.43; H(H) 1.63 1.18 -0.10; O 0.81 -1.50 -1.09; H(Y) 1.22 1.17 -1.12; O -0.34 1.96 0.49; O(X) 1.96 0.68 0.88; O 0.72 -0.97 2.41; Sn 1.66 0.70 3.07; O 1.39 0.25 -3.39; Sn 0.86 3.59 -0.31; Sn 3.80 0.89 -0.02; O 2.86 2.79 -0.32; O 0.86 3.37 -2.45; O 3.22 -0.54 3.10", "rates": {"25 °C": {"log10_prefactor_per_s": 13.8, "log10_rate_once_there_per_s": -15.6, "log10_rate_at_1_bar_per_s": -29.6, "its_range_over_the_methods": [-32.0, -29.3], "free_energy_of_reaction_eV": 1.6}, "400 °C": {"log10_prefactor_per_s": 13.1, "log10_rate_once_there_per_s": 0.1, "log10_rate_at_1_bar_per_s": -9.5, "its_range_over_the_methods": [-10.5, -9.3], "free_energy_of_reaction_eV": 2.09}, "900 °C": {"log10_prefactor_per_s": 12.9, "log10_rate_once_there_per_s": 5.4, "log10_rate_at_1_bar_per_s": -2.6, "its_range_over_the_methods": [-3.2, -2.5], "free_energy_of_reaction_eV": 2.74}}}}, {"cell": 3, "atoms_M_and_X": [103, 62], "chosen_for": "being typical", "no_result": "r²SCAN+rVV10 gave no result here. The search hadn't ended after 163 DFT calculations."}], "run_times": ["r²SCAN+rVV10 relaxation of the film alone, in VASP, 3 runs (105 atoms): 371 to 529 s each on 16 vCPUs (AMD EPYC).", "a search for the reaction's paths with the learned potential PET-MAD and D3(BJ), 3 runs (107 atoms): 8,054 to 8,954 s each on 8 vCPUs (AMD EPYC).", "r²SCAN+rVV10 search for the saddle and its two sides, in VASP, with the learned potential PET-MAD choosing the steps, 8 runs (107 atoms): 4,054 to 29,003 s each on 16 vCPUs (AMD EPYC, Intel Xeon).", "r²SCAN+rVV10 relaxation of the products, in VASP, with the learned potential PET-MAD choosing the steps, 8 runs (107 atoms): 435 to 3,092 s each on 16 vCPUs (AMD EPYC, Intel Xeon).", "r²SCAN+rVV10 relaxation of the film once the gas is taken out, in VASP, with the learned potential PET-MAD choosing the steps, 3 runs (105 atoms): 433 to 943 s each on 16 vCPUs (AMD EPYC, Intel Xeon).", "a search for the molecule's other poses with the learned potential PET-MAD and D3(BJ), 3 runs (107 atoms): 75 to 113 s each on 4 vCPUs (AMD EPYC).", "single points in r²SCAN+rVV10, then rev-vdW-DF2, then r²SCAN, then PBE0-D3(BJ), in VASP, 12 runs (2 to 107 atoms): 162 to 11,945 s each on 16 vCPUs (AMD EPYC, Intel Xeon).", "r²SCAN+rVV10 vibrations of the reacting atoms, by finite differences, in VASP, 12 runs (105 to 107 atoms): 1,266 to 4,551 s each on 16 vCPUs (AMD EPYC, Intel Xeon).", "r²SCAN+rVV10 single points with no spin, opposed spins and as a triplet, in VASP, 6 runs (107 atoms): 1,635 to 4,028 s each on 16 vCPUs (AMD EPYC, Intel Xeon).", "r²SCAN+rVV10 relaxation and vibrations of the free gas, in VASP (2 atoms): 198 s on 16 vCPUs (AMD EPYC)."]}